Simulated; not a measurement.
{"formula": "Li3Cu3MnO8", "space_group": "R-3m", "property": "refractive index and optical absorption", "method": {"name": "r²SCAN by independent particles, moved to HSE06's gap, without excitons, local fields, phonons or spin–orbit coupling", "program": "dft", "known_error": "We have no test on magnets, and in our tests on 54 other crystals with direct gaps over 1.2 eV, it missed the refractive index measured below the gap by 3% on average."}, "notes": ["The onsets share the error of HSE06's gap. In our tests on 44 magnetic insulators of 3d metals, HSE06 missed the measured gap, mostly an edge of absorption, by 0.7 eV on average, and was usually too wide.", "The remaining notes are on the crystal's structure and ground state.", "r²SCAN can choose the wrong magnetic order, or give one to a crystal that really has none."], "caution": "Some of these results are doubtful; see the notes after them.", "structure": {"cell": {"a": 5.76, "c": 14.331}, "sites": [["Li", "9d", 0.5, 0, 0.5], ["Cu", "9e", 0.5, 0, 0], ["Mn", "3a", 0, 0, 0], ["O", "6c", 0, 0, 0.2584], ["O", "18h", 0.1577, 0.8423, 0.0723]], "relaxed_in": "r²SCAN", "starting_structure": "a calculated one from the Alexandria database"}, "values": {"refractive_index_at_long_wavelengths": 2.49, "electronic_permittivity": 6.19, "refractive_index_at_589_nm": 2.76, "refractive_index_at_589_nm_by_polarisation": {"across c": 2.9, "along c": 2.46}, "birefringence_at_long_wavelengths": 0.337, "birefringence_at_589_nm": 0.44, "abbe_number": null, "onset_of_direct_absorption_at_1_per_μm_eV": 2.8, "onset_above_band_gap_eV": 0.48, "onset_of_direct_absorption_at_10_per_μm_eV": 2.93, "direct_absorption_at_589_nm_per_μm": 0, "efficiency_of_an_ideal_solar_cell_0.5_μm_thick_by_direct_absorption_percent": 6.7}, "ground_state": {"method": "r²SCAN", "program": "dft", "energy_above_hull_meV_per_atom": 39, "magnetic_order": "antiferromagnetic"}, "notes_on_the_results": {"notes": ["Every transition is moved up by 1.53 eV, which makes the least direct gap 2.54 eV, as in HSE06. The band gap in HSE06 is 2.31 eV, and without phonons nothing is absorbed between the two.", "The transition across r²SCAN's least direct gap is forbidden or nearly so: its Kane energy 2|p|²/m is under 0.01 eV. The first transition at that point whose mean Kane energy is 1 eV or more lies 0.84 eV higher.", "The polarisations' onsets lie close together: their spread, from where one reaches 1 per μm to where all do, is 0.06 eV.", "Up to 10 eV, the mean ε₂, smoothed by 0.1 eV, has peaks of 14 at 3.6 eV, 5.6 at 5.0 eV and 4.8 at 7.7 eV.", "The mean index rises by 0.3252 from 656 to 486 nm, for an Abbe number of 5.4, which doesn't count, since the crystal absorbs at or near those wavelengths.", "Sunlight (AM1.5G) offers 8.7 mA/cm² above the band gap of 2.31 eV, of which a film 500 nm thick on a mirror, with no reflection at its front, absorbs 3.7 by direct transitions. With only the radiative loss of a perfect absorber with that gap, a film's efficiency would be 6.7%. That is as uncertain as the absorption near the edge.", "The shift exceeds the gap that it corrects, so the strength of the absorption near the edge is uncertain. Where that absorption is strong, the index is uncertain too, even at long wavelengths. In a magnet one shift for all transitions is crude, and those within an ion's own shell, which colour many such crystals, are missing.", "The remaining notes are on the crystal's structure and ground state.", "Without a U, the gap in r²SCAN of a compound with moments on an open d shell can be several times too narrow."]}, "run_times": {"this_property": ["HSE06 single point (30 atoms, 32 k-points, spin-polarised): 46 s on 16 vCPUs (Intel Xeon).", "r²SCAN single point with independent-particle optics (30 atoms, 200 k-points, 209 bands, k·p interpolation between the k-points, spin-polarised): 92 s on 16 vCPUs (Intel Xeon).", "r²SCAN single point with independent-particle optics (30 atoms, 200 k-points, 1 k-point for the optics, 46 empty bands, spin-polarised): 98 s on 16 vCPUs (Intel Xeon).", "Together these used 63 vCPU-minutes."]}}